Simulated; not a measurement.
{"formula": "SrPd2Si2", "space_group": "Fddd", "property": "optical response and colour of a metal", "method": {"name": "r²SCAN", "program": "dft", "known_error": "In our tests on 21 metals, its reflectance near 633 nm missed the measured one by 4 percentage points in the median, but by 19 to 28 in copper, TiN and AuAl₂, and in an earlier test by 38 in VN."}, "notes": ["The spectrum is that of independent particles, without local fields or spin–orbit coupling. The free electrons' damping isn't calculated, but taken as 0.1 eV. The transitions between bands are smeared by 0.1 eV, and their lifetimes, which would smooth peaks and dips, are left out.", "A reflectance is a flat surface's at normal incidence, and the colour is that of its mirror reflection in daylight. They and ε are means over polarisations. The film is free-standing and has that mean ε, and the sunlight is AM1.5G. The sphere is far smaller than the wavelength, and a value for a range is a mean over photon energy.", "The lowest plasmon is taken as the first energy at which ε₁ rises through zero with an ε₂ under 2, or under 5 if that zero is sharp. The strongest peak of energy loss can lie far higher. Over 8 eV ε₁ often grazes zero, so the plasmon can be many eV wide, and another zero could have counted. Its energy hasn't been tested against measurement."], "caution": "The crystal's structure or ground state is in some doubt; see the notes after the results.", "structure": {"origin_choice": 2, "cell": {"a": 5.836, "b": 10.42, "c": 13.032}, "sites": [["Sr", "8a", 0.125, 0.125, 0.125], ["Pd", "16g", 0.125, 0.125, 0.5148], ["Si", "16f", 0.125, 0.4373, 0.125]], "relaxed_in": "r²SCAN", "starting_structure": "a calculated one from the Alexandria database"}, "values": {"unscreened_plasma_energy_of_free_electrons_eV": 3.76, "least_unscreened_plasma_energy_over_polarisations_eV": 3.59, "polarisation_of_plasmon_and_onset": "along a", "lowest_plasmon_eV": 13.12, "interband_onset_eV": null, "reflectance_percent": {"450 nm": 32, "550 nm": 51, "633 nm": 62, "650 nm": 64}, "permittivity_at_633_nm": {"ε1": -6.7, "ε2": 8.0}, "interband_ε2": {"0.5 eV": 87, "0.75 eV": 48, "1 eV": 29, "1.25 eV": 21, "1.5 eV": 15, "2 eV": 7.6, "3 eV": 5.4, "5 eV": 6.3}, "plasmonic_quality_−ε1/ε2_at_633_nm": 0.84, "colour_CIELAB": {"L*": 77, "a*": 1, "b*": 20, "C*": 20}, "sunlight_absorbed_by_an_opaque_piece_percent": 39, "daylight_through_a_10_nm_film_percent": 50, "width_of_hyperbolic_range_eV": 0.0, "absorption_of_a_small_sphere_in_water_um2_per_um3": {"400 to 700 nm": 34, "700 to 1350 nm": 6.0}, "mean_interband_ε2_from_800_to_2500_nm": 36}, "ground_state": {"method": "r²SCAN", "program": "dft", "energy_above_hull_meV_per_atom": 74, "magnetic_order": "none"}, "notes_on_the_results": {"notes": ["The free electrons' plasma energy is 3.76 eV (4.0 along a, 3.6 along b and 3.6 along c). The plasmon is given for light polarised along a, where the crystal conducts best. That polarisation's ε₁ first rises through zero at 2.74 eV, but with an ε₂ of 4.9 that is too damped to count as a plasmon. With such a loss a zero counts only if its width is under a fifth of its energy, and this one's width is 1.30 eV. The lowest zero that is sharp, or has little loss, is the plasmon at 13.12 eV.", "Up to 8 eV, the mean ε₂ of the transitions between bands has a local peak of 7.1 at 3.9 eV. For light polarised along a, the ε₂ of the transitions between bands is already over 1 at 0.3 eV, the lowest energy that is looked at, so no onset is given. A clear window, in which it stays under 1 just above the plasmon, is looked for only where the plasmon lies under 5 eV.", "At 633 nm, depending on the polarisation, it reflects 64% along a, 58% along b and 62% along c, a contrast of 6 points.", "Between 0.5 and 5 eV, a small sphere of it in water absorbs with its most prominent peak at 2.55 eV, where its cross-section for each volume is 47 μm² per μm³ and ε is −2.5 + 4.7i for the polarisation that absorbs most. By 5 eV that cross-section has risen further, to 58. The sphere's plasmon needs ε₁ near −3.5 and a small ε₂.", "From 4.63 eV to 5.70 eV, ε₁ is negative for one polarisation and positive for another, and that is the widest of several such stretches. But to count as hyperbolic it has to be larger in size than ε₂ in both, and no such range is 0.05 eV wide. Within that stretch it comes nearest at 5.28 eV, where ε is 1.3 + 5.1i along a, 0.84 + 6.5i along b and −0.96 + 6.0i along c.", "The remaining notes are on the crystal's structure and ground state.", "The crystal lies 74 meV per atom above another structure of this formula, one from the Materials Project in space group I4/mmm."]}, "run_times": {"this_property": ["r²SCAN single point with independent-particle optics (10 atoms, 360 k-points, 144 bands, k·p interpolation between the k-points): 3.0 min on 4 vCPUs (Intel Xeon)."]}}